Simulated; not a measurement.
{"formula": "BaCd2As2", "space_group": "P-3m1", "property": "Bader charges", "method": {"name": "r²SCAN+rVV10, with Bader's analysis of the density", "program": "our DFT code", "known_error": "In our tests on over 100 crystals, our DFT code's and VASP's mean charges of an element differed by 0.01 e in the median, and by about 0.3 e at most, in perchlorates, where our DFT code's match a calculation with all the electrons."}, "notes": ["A Bader charge is not an oxidation state: in a salt it's usually smaller, and in an alloy it also counts how the atoms share the space.", "Our own script averages the atoms' charges, and gives any maximum of the density on a bond between two like atoms of a non-metal or metalloid to those atoms."], "caution": "The crystal's structure or ground state is in some doubt; see the notes after the results.", "structure": {"cell": {"a": 4.521, "c": 7.688}, "sites": [["Ba", "1a", 0, 0, 0], ["Cd", "2d", "1/3", "2/3", 0.3708], ["As", "2d", "1/3", "2/3", 0.7367]], "relaxed_in": "r²SCAN+rVV10", "starting_structure": "a calculated one from the Materials Project"}, "values": {"mean_charges_e": {"Ba": 1.33, "Cd": 0.49, "As": -1.15}, "mean_basin_volumes_Å3": {"Ba": 27.3, "Cd": 22.5, "As": 31.9}}, "ground_state": {"method": "r²SCAN+rVV10", "program": "our DFT code", "energy_above_hull_meV_per_atom": 0, "magnetic_order": "none"}, "notes_on_the_results": {"notes": ["The remaining notes are on the crystal's structure and ground state.", "Learned potentials relaxed some other structures of this formula and put them higher, and DFT didn't calculate them, so one may still be lower.", "At its size, the gap in r²SCAN+rVV10 is typically 20 to 40% too narrow, by our tests, and can be under half the real one."]}, "run_times": {"this_property": ["Our DFT code, r²SCAN+rVV10 single point with Bader charges (5 atoms, 320 k-points): 8 s on 4 vCPUs (AMD EPYC)."]}}